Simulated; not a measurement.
{"formula": "YbCu3Mn4O12", "space_group": "Im-3", "property": "optical response and colour of a metal", "method": {"name": "r²SCAN+U (U = 3 eV on Cu and 1.7 eV on Mn)", "program": "dft", "known_error": "In our tests on 21 metals, its reflectance near 633 nm missed the measured one by 4 percentage points in the median, but by 19 to 28 in copper, TiN and AuAl₂, and in an earlier test by 38 in VN."}, "notes": ["The spectrum is that of independent particles, without local fields or spin–orbit coupling. The free electrons' damping isn't calculated, but taken as 0.1 eV. The transitions between bands are smeared by 0.1 eV, and their lifetimes, which would smooth peaks and dips, are left out.", "A reflectance is a flat surface's at normal incidence, and the colour is that of its mirror reflection in daylight. They and ε are means over polarisations. The film is free-standing and has that mean ε, and the sunlight is AM1.5G. The sphere is far smaller than the wavelength, and a value for a range is a mean over photon energy. The dip is the lowest clear local minimum from 390 to 750 nm, and its place is only rough.", "The lowest plasmon is taken as the first energy at which ε₁ rises through zero with an ε₂ under 2, or under 5 if that zero is sharp.", "The remaining notes are on the crystal's structure and ground state.", "r²SCAN binds trivalent Yb too weakly, by about 0.6 eV for each Yb atom beyond its usual error, and divalent YbCl₂ by 0.4, in our tests against measurement. It also puts Yb's filled 4f levels too high, which narrows the gap of a compound of divalent Yb or closes it.", "r²SCAN+U can choose the wrong magnetic order, or give one to a crystal that really has none."], "caution": "The crystal's structure or ground state is in some doubt; see the notes after the results.", "structure": {"cell": {"a": 7.25}, "sites": [["Yb", "2a", 0, 0, 0], ["Cu", "6b", 0, 0.5, 0.5], ["Mn", "8c", 0.25, 0.25, 0.25], ["O", "24g", 0, 0.1784, 0.2978]], "relaxed_in": "r²SCAN+U (U = 3 eV on Cu and 1.7 eV on Mn)", "starting_structure": "a calculated one from the Materials Project"}, "values": {"unscreened_plasma_energy_of_free_electrons_eV": 1.59, "polarisation_of_plasmon_and_onset": "in the direction in which the crystal conducts best", "lowest_plasmon_eV": null, "interband_onset_eV": null, "reflectance_percent": {"450 nm": 27, "550 nm": 24, "633 nm": 27, "650 nm": 27}, "permittivity_at_633_nm": {"ε1": 6.9, "ε2": 5.0}, "dip_in_reflectance": {"wavelength_nm": 510, "reflectance_percent": 23}, "interband_ε2": {"0.5 eV": 4.3, "0.75 eV": 1.9, "1 eV": 2.0, "1.25 eV": 1.9, "1.5 eV": 2.2, "2 eV": 4.9, "3 eV": 5.6, "5 eV": 6.1}, "colour_CIELAB": {"L*": 57, "a*": 4, "b*": -3, "C*": 5}, "sunlight_absorbed_by_an_opaque_piece_percent": 75, "daylight_through_a_10_nm_film_percent": 62, "width_of_hyperbolic_range_eV": null, "absorption_of_a_small_sphere_in_water_um2_per_um3": {"400 to 700 nm": 9.0, "700 to 1350 nm": 3.4}, "mean_interband_ε2_from_800_to_2500_nm": 2.2}, "ground_state": {"method": "r²SCAN+U", "program": "dft", "energy_above_hull_meV_per_atom": 14, "magnetic_order": "ferrimagnetic"}, "notes_on_the_results": {"notes": ["The free electrons' plasma energy is 1.59 eV (1.7 along a, 1.6 along b and 1.5 along c). The plasmon is given for light polarised in the direction in which the crystal conducts best. That polarisation's ε₁ first rises through zero at 0.71 eV, but with an ε₂ of 2.7 that is too damped to count as a plasmon. With such a loss a zero counts only if its width is under a fifth of its energy, and this one's width is 0.18 eV, which depends on the assumed damping. That polarisation has no plasmon up to 24 eV.", "Up to 8 eV, the mean ε₂ of the transitions between bands has local peaks of 5.0 at 2.0 eV and 7.6 at 4.2 eV. For light polarised in the direction in which the crystal conducts best, the ε₂ of the transitions between bands is already over 1 at 0.3 eV, the lowest energy that is looked at, so no onset is given.", "Between 0.5 and 5 eV, a small sphere of it in water absorbs with its most prominent peak at 0.68 eV, where its cross-section for each volume is 19 μm² per μm³ and ε is −3.7 + 2.8i for the polarisation that absorbs most. By 5 eV that cross-section has risen further, to 58. The sphere's plasmon needs ε₁ near −3.5 and a small ε₂.", "From 0.72 eV to 0.81 eV, ε₁ is negative for one polarisation and positive for another. But to count as hyperbolic it has to be larger in size than ε₂ in both, and no such range is 0.05 eV wide. Within that stretch it comes nearest at 0.76 eV, where ε is −1.3 + 2.2i along c and 1.3 + 2.5i along a.", "These are the figures of the magnetic order that is given, and can change much with that order. The plasma energy and colour can be far off if the moments are false. Correlation, which makes the electrons of a narrow f band heavier, is left out, so the real plasma energies are probably lower. Its magnetic order, with its orbitals, has less symmetry than the structure, and so adds to any difference between polarisations. Domains, or warmth, would average that part out. r²SCAN+U misplaces the f levels of Yb, so the transitions from or to them are unreliable.", "The order of its spins splits polarisations that the structure makes alike, so its contrast between polarisations and any hyperbolic range may owe something to that order, and aren't given as values.", "The remaining notes are on the crystal's structure and ground state.", "In its magnetic order, a distortion strains the crystal by up to 0.5%, which is averaged out in the structure that is given.", "The crystal comes out as a metal with its U, which suits insulators: a U favours moments, and an order of charges or orbitals that would open a gap can be missed."]}, "run_times": {"this_property": ["r²SCAN+U single point with independent-particle optics, with its SCF unconverged (20 atoms, 500 k-points, 91 empty bands, spin-polarised): 5.4 min on 16 vCPUs (AMD EPYC).", "r²SCAN+U single point with independent-particle optics (20 atoms, 500 k-points, 91 empty bands, spin-polarised): 89 min on 16 vCPUs (AMD EPYC).", "Together these used 25 vCPU-hours."]}}